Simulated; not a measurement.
{"material": "amorphous SiO₂/largely crystalline HfO₂ with an oxide layer of 50% Ca and 50% Dy", "family": "dipole layers between amorphous silica and largely crystalline hafnia", "design": {"dopant": "Ca", "codopant": "Dy", "share": 50}, "added_cations_1e14_per_cm2": {"Ca": 3.63, "Dy": 3.63}, "method": "Learned potentials made this structure. NEP89 quenched the two films, and PET-MAD relaxed them, and then, with every mass set to 25 u, melted the middle of the stack at 5000 K, held it at 3200 K for 4.5 ps, cooled it to 1400 K in 9 ps and then to 100 K, and relaxed it. r²SCAN in our DFT code at 500 eV (PAW, Γ point, dipole correction) then relaxed it for up to 12 steps, towards 0.12 eV/Å. Atoms tagged 0 stayed where the potentials put them, and those tagged 2 moved as one body. The undoped stacks' and crystalline oxides' values were calculated beforehand in our DFT code, with the same PAW files. A threshold shift is the vacuum step of a blank, which is the same stack with a layer of HfO₂, less this stack's. The learned potential is poor for open 4f shells, so it melted Y in place of Dy, and only the DFT relaxation tells the two apart. There Dy is trivalent, with its 4f electrons held in the core, so their levels are left out of the gap.", "check_against_measurements": "This method missed its check: for six elements, differences between mean shifts were 0.32 V off, where 0.25 was allowed and predicting no change gives 0.44. That supports a large change's direction, and not its size. The other quantities are unchecked. No measured shift was compared for Ca. Measured with Dy alone, in other stacks: about −0.25 V from a 1 nm cap, of which an unknown share reached the interface (Van Elshocht et al., Journal of Vacuum Science and Technology B 27, 209, 2009).", "limits": "There is no silicon channel, gate metal or fixed charge, and the layer was put at the interface by hand. The potentials have no explicit long-range electrostatics. PET-MAD's energies favour large dipoles more than r²SCAN's do, so it probably exaggerates differences between layers. The slab's free faces can set its gap. The melt's height is fixed by an assumed volume for each oxide, which the added thickness mostly repeats.", "note": "This is one small glass. Its step scatters from glass to glass by 0.6 to 1.2 V, depending on the layer, so only the mean of many is a prediction. A state's shares are as our DFT code divides it among the atoms, and another division would give other shares.", "caution": "Some of these results are doubtful; see the notes after them.", "zero_of_the_shifts": "The blank only adds HfO₂ to HfO₂, which should shift nothing, yet its vacuum step lies 0.26 ± 0.05 V from that of the stack with no layer, for an unknown cause. So the zero of these shifts is unsure by about that much, and those from the blank were mostly more negative than the measured ones.", "threshold_shift_of_all_cells_V": {"mean": -0.68, "standard_error": 0.082, "cells": 128, "mean_from_the_stack_with_no_layer": -0.415}, "r2SCAN": {"vacuum_step_hafnia_less_silica_eV": 0.663, "slab_gap_eV": 3.573, "highest_filled_state_shares": {"O": 0.95, "Si": 0.0, "Hf": 0.05, "Ca": 0.0, "Dy": 0.0}, "lowest_empty_state_shares": {"O": 0.67, "Si": 0.29, "Hf": 0.0, "Ca": 0.02, "Dy": 0.01}, "threshold_shift_V": -2.212, "largest_force_left_eV_per_angstrom": 0.103, "dopants": {"Ca": {"effective_coordination_number": 5.29, "oxygen_bond_angstrom": 2.363, "share_of_its_oxygens_on_Si": 0.65, "share_of_its_oxygens_on_Hf": 0.52}, "Dy": {"effective_coordination_number": 5.5, "oxygen_bond_angstrom": 2.266, "share_of_its_oxygens_on_Si": 0.41, "share_of_its_oxygens_on_Hf": 0.64}}, "Si_O_Si_bridges": 40, "oxygens_on_one_Si": 16, "O_O_bonds": 0}, "structure_from_the_learned_potentials": {"cell_angstrom": [10.5, 10.5, 29.0], "elements": "O O Si O O O O O O O Si O O O Si Si O O Si Si O O Si Si O O Si O Si Si O Si Si Si Si Si O Si Si O Si O Si O O O O O Si O O O O O O Si O O O O O O O Si O O Si O O O O O Hf O O Hf O O O O O Hf Hf Hf O Hf O O O O Hf O O O Hf O O Hf Hf O O O O O O O Hf O O O Hf Hf Hf O O O O O O O O Hf O O O Hf Hf Hf O Hf O Hf O O Hf O O O O Hf Hf Hf O O O O Ca Dy O O O O Dy O Dy Dy O O Ca O Ca Ca", "tags": "010111010010110100001001011111000111000000000101000011110111110111111000211212212211112222212211112211211212211121122121221121121222211211221221111111111111111111", "positions_angstrom": [[8.918, 8.432, 8.481], [3.462, 1.04, 11.72], [9.775, 1.052, 7.247], [8.14, 10.054, 10.223], [0.834, 0.606, 11.306], [5.784, 0.041, 11.014], [4.837, 8.443, 8.079], [7.322, 7.523, 10.497], [6.283, 1.078, 8.695], [0.777, 1.049, 6.66], [4.44, 8.45, 13.731], [5.702, 6.305, 5.65], [1.692, 2.084, 9.467], [4.655, 6.525, 10.014], [7.134, 6.383, 6.523], [2.16, 6.483, 13.105], [3.78, 4.45, 5.395], [2.109, 9.531, 5.535], [1.842, 8.138, 6.376], [5.511, 2.351, 8.049], [9.822, 8.089, 11.059], [2.535, 3.349, 7.349], [4.111, 5.93, 6.046], [8.466, 3.387, 10.52], [6.579, 3.515, 7.826], [1.957, 10.396, 13.566], [0.3, 1.606, 10.102], [4.421, 4.867, 11.951], [2.007, 1.052, 12.487], [8.48, 8.457, 10.05], [4.159, 5.885, 7.67], [8.142, 3.76, 7.548], [2.794, 3.078, 8.918], [10.026, 0.114, 16.388], [3.585, 5.496, 10.762], [9.879, 6.959, 12.338], [8.94, 2.442, 6.948], [2.239, 0.499, 6.233], [9.228, 8.556, 6.89], [8.087, 7.658, 6.121], [5.133, 6.892, 8.513], [8.111, 5.044, 6.523], [3.501, 2.99, 6.084], [4.367, 2.756, 9.118], [4.866, 2.257, 6.575], [9.889, 9.125, 15.851], [2.849, 6.98, 5.727], [7.73, 4.233, 11.692], [3.508, 9.333, 8.408], [3.264, 0.193, 7.514], [6.653, 6.576, 8.065], [2.259, 8.384, 7.945], [5.943, 8.01, 13.624], [10.218, 5.48, 11.881], [8.8, 1.027, 15.912], [4.264, 10.236, 11.266], [0.204, 7.961, 6.433], [2.714, 4.484, 9.815], [7.593, 2.041, 10.558], [5.929, 2.561, 13.078], [3.94, 8.998, 12.249], [4.302, 9.56, 14.885], [8.663, 4.085, 9.059], [6.975, 0.644, 10.105], [3.387, 9.685, 9.966], [8.768, 7.089, 13.464], [7.153, 3.563, 13.187], [9.994, 2.801, 10.896], [6.554, 4.901, 13.932], [9.102, 10.183, 6.638], [2.8, 1.732, 5.302], [9.939, 0.973, 8.867], [10.102, 8.082, 23.271], [1.23, 8.271, 19.631], [8.056, 5.322, 19.965], [6.602, 2.834, 23.274], [3.441, 0.295, 17.451], [1.355, 4.127, 23.645], [3.102, 1.358, 21.884], [6.229, 0.092, 17.407], [10.1, 9.333, 21.688], [3.102, 2.832, 23.272], [5.307, 1.921, 17.158], [7.901, 6.798, 18.528], [0.129, 3.586, 15.344], [8.818, 3.076, 16.05], [8.352, 1.688, 23.698], [3.102, 6.609, 21.886], [6.603, 6.608, 21.885], [8.35, 9.377, 23.646], [8.352, 5.496, 22.173], [1.519, 5.453, 20.034], [10.103, 6.611, 21.882], [1.351, 1.686, 23.696], [3.361, 6.388, 16.275], [1.908, 2.548, 12.984], [1.259, 6.674, 16.297], [10.352, 1.793, 19.461], [3.102, 8.083, 23.273], [4.851, 1.686, 23.697], [6.448, 5.366, 18.003], [8.54, 3.068, 13.852], [10.101, 1.36, 21.885], [2.627, 5.028, 17.748], [8.671, 0.446, 20.1], [4.852, 6.936, 23.698], [6.413, 5.458, 15.956], [6.601, 9.332, 21.689], [10.101, 4.084, 21.691], [10.085, 0.06, 18.069], [6.753, 0.083, 19.324], [9.96, 9.16, 19.561], [6.603, 8.081, 23.272], [1.621, 2.692, 19.225], [3.816, 2.021, 15.507], [4.848, 4.127, 23.646], [8.348, 4.128, 23.648], [3.102, 7.654, 17.965], [6.602, 1.359, 21.886], [6.615, 3.139, 16.284], [8.354, 6.936, 23.698], [4.852, 0.246, 22.173], [9.752, 2.826, 17.895], [9.847, 7.202, 18.313], [3.102, 4.083, 21.688], [3.024, 4.112, 19.554], [6.414, 4.063, 19.534], [1.35, 0.247, 22.17], [4.793, 5.114, 20.117], [4.852, 5.497, 22.173], [4.851, 9.377, 23.646], [8.35, 0.248, 22.173], [6.601, 4.082, 21.69], [1.084, 0.223, 20.054], [1.361, 6.673, 18.431], [1.35, 9.377, 23.644], [4.919, 0.0, 20.029], [7.842, 8.66, 19.257], [3.102, 9.331, 21.688], [10.102, 2.832, 23.274], [2.852, 0.309, 15.58], [1.351, 5.497, 22.173], [1.35, 6.936, 23.698], [5.18, 7.139, 16.128], [4.486, 3.086, 18.514], [2.029, 5.044, 13.72], [6.524, 9.005, 15.733], [4.119, 3.597, 13.75], [6.769, 2.12, 18.98], [8.47, 5.081, 16.048], [0.978, 0.838, 16.076], [3.291, 7.263, 14.045], [3.033, 9.564, 19.249], [0.829, 7.471, 13.11], [9.674, 7.02, 15.61], [0.13, 3.796, 13.232], [7.652, 7.314, 16.595], [2.533, 6.585, 11.491], [1.515, 8.819, 11.348], [4.373, 4.778, 15.594], [6.588, 6.423, 12.194], [1.556, 3.069, 16.875]]}, "structure_after_r2SCAN": {"cell_angstrom": [10.5, 10.5, 29.0], "elements": "O O Si O O O O O O O Si O O O Si Si O O Si Si O O Si Si O O Si O Si Si O Si Si Si Si Si O Si Si O Si O Si O O O O O Si O O O O O O Si O O O O O O O Si O O Si O O O O O Hf O O Hf O O O O O Hf Hf Hf O Hf O O O O Hf O O O Hf O O Hf Hf O O O O O O O Hf O O O Hf Hf Hf O O O O O O O O Hf O O O Hf Hf Hf O Hf O Hf O O Hf O O O O Hf Hf Hf O O O O Ca Dy O O O O Dy O Dy Dy O O Ca O Ca Ca", "tags": "010111010010110100001001011111000111000000000101000011110111110111111000211212212211112222212211112211211212211121122121221121121222211211221221111111111111111111", "positions_angstrom": [[8.918, 8.432, 8.481], [3.356, 1.025, 11.757], [9.775, 1.052, 7.247], [8.082, 10.062, 10.211], [0.751, 0.591, 11.249], [5.707, 0.078, 11.025], [4.837, 8.443, 8.079], [7.164, 7.584, 10.419], [6.283, 1.078, 8.695], [0.777, 1.049, 6.66], [4.269, 8.418, 13.742], [5.702, 6.305, 5.65], [1.671, 2.113, 9.479], [4.598, 6.533, 10.002], [7.134, 6.383, 6.523], [1.995, 6.449, 13.025], [3.78, 4.45, 5.395], [2.109, 9.531, 5.535], [1.842, 8.138, 6.376], [5.511, 2.351, 8.049], [9.693, 8.044, 11.016], [2.535, 3.349, 7.349], [4.111, 5.93, 6.046], [8.412, 3.413, 10.524], [6.579, 3.515, 7.826], [1.757, 10.26, 13.444], [0.265, 1.636, 10.092], [4.28, 4.893, 11.946], [1.872, 1.0, 12.468], [8.386, 8.462, 10.023], [4.159, 5.885, 7.67], [8.142, 3.76, 7.548], [2.794, 3.078, 8.918], [9.645, 0.062, 16.215], [3.496, 5.526, 10.734], [9.725, 6.867, 12.237], [8.94, 2.442, 6.948], [2.239, 0.499, 6.233], [9.228, 8.556, 6.89], [8.087, 7.658, 6.121], [5.133, 6.892, 8.513], [8.111, 5.044, 6.523], [3.501, 2.99, 6.084], [4.367, 2.756, 9.118], [4.866, 2.257, 6.575], [9.354, 9.098, 15.643], [2.849, 6.98, 5.727], [7.557, 4.265, 11.609], [3.508, 9.333, 8.408], [3.264, 0.193, 7.514], [6.653, 6.576, 8.065], [2.259, 8.384, 7.945], [5.77, 7.954, 13.632], [10.082, 5.404, 11.742], [8.445, 1.032, 15.767], [4.19, 10.238, 11.286], [0.204, 7.961, 6.433], [2.678, 4.502, 9.76], [7.564, 2.045, 10.57], [5.734, 2.564, 12.967], [3.86, 8.972, 12.223], [4.1, 9.594, 14.82], [8.663, 4.085, 9.059], [6.923, 0.657, 10.132], [3.355, 9.708, 9.952], [8.581, 6.936, 13.333], [6.943, 3.581, 13.088], [9.935, 2.801, 10.893], [6.346, 4.905, 13.848], [9.102, 10.183, 6.638], [2.8, 1.732, 5.302], [9.939, 0.973, 8.867], [9.677, 8.061, 23.13], [0.81, 8.229, 19.521], [7.641, 5.31, 19.819], [6.177, 2.813, 23.133], [3.01, 0.253, 17.374], [0.93, 4.106, 23.505], [2.677, 1.338, 21.743], [5.864, 0.094, 17.305], [9.675, 9.312, 21.547], [2.677, 2.811, 23.131], [5.001, 1.944, 17.063], [7.53, 6.763, 18.366], [-0.162, 3.664, 15.305], [8.494, 3.082, 15.957], [7.927, 1.667, 23.557], [2.677, 6.588, 21.745], [6.178, 6.588, 21.745], [7.925, 9.356, 23.505], [7.927, 5.475, 22.032], [1.105, 5.418, 19.891], [9.678, 6.59, 21.741], [0.926, 1.665, 23.555], [3.035, 6.39, 16.217], [1.724, 2.468, 13.024], [0.956, 6.74, 16.157], [9.968, 1.748, 19.347], [2.677, 8.062, 23.132], [4.427, 1.665, 23.556], [6.025, 5.379, 17.865], [8.33, 3.091, 13.756], [9.676, 1.339, 21.744], [2.233, 5.0, 17.613], [8.275, 0.418, 19.942], [4.428, 6.915, 23.557], [6.078, 5.535, 15.838], [6.176, 9.311, 21.548], [9.676, 4.062, 21.55], [9.727, -0.014, 17.89], [6.341, 0.057, 19.224], [9.553, 9.13, 19.417], [6.178, 8.06, 23.132], [1.237, 2.647, 19.109], [3.505, 1.983, 15.425], [4.423, 4.106, 23.506], [7.924, 4.108, 23.507], [2.744, 7.618, 17.907], [6.177, 1.338, 21.745], [6.302, 3.11, 16.145], [7.929, 6.915, 23.557], [4.427, 0.225, 22.032], [9.403, 2.75, 17.76], [9.472, 7.185, 18.133], [2.677, 4.062, 21.547], [2.618, 4.087, 19.435], [5.984, 4.077, 19.405], [0.926, 0.226, 22.03], [4.367, 5.12, 19.975], [4.427, 5.476, 22.033], [4.426, 9.356, 23.505], [7.926, 0.227, 22.032], [6.177, 4.06, 21.549], [0.666, 0.18, 19.91], [0.977, 6.654, 18.313], [0.925, 9.356, 23.503], [4.498, -0.004, 19.897], [7.441, 8.627, 19.09], [2.677, 9.31, 21.548], [9.677, 2.812, 23.133], [2.565, 0.254, 15.505], [0.926, 5.476, 22.033], [0.926, 6.915, 23.557], [4.822, 7.202, 16.039], [4.088, 3.1, 18.37], [1.859, 5.002, 13.617], [6.392, 9.12, 15.644], [3.918, 3.555, 13.72], [6.348, 2.118, 18.874], [8.14, 5.08, 16.116], [0.624, 0.713, 15.853], [3.068, 7.271, 13.974], [2.621, 9.522, 19.17], [0.641, 7.394, 13.029], [9.351, 6.958, 15.52], [-0.034, 3.766, 13.208], [7.289, 7.295, 16.434], [2.403, 6.596, 11.418], [1.387, 8.828, 11.392], [4.093, 4.8, 15.496], [6.432, 6.45, 12.135], [1.247, 2.973, 16.787]]}, "notes_on_the_results": {"known_limit": "Where our DFT code holds a lanthanide's 4f shell in the core, it uses pslibrary's PAW files with an added f projector. That projector was set by agreement with VASP, so a repeat in VASP isn't wholly independent. "}, "run_times": ["melt and quench of 2 cells with the learned potential PET-MAD, 64 runs (162 atoms): 2,986 to 5,353 s each on 4 vCPUs (AMD EPYC, Intel Xeon).", "r²SCAN relaxation in our DFT code, 128 runs (162 atoms): 137 to 1,012 s each on 16 vCPUs (AMD EPYC, Intel Xeon).", "HSE06 single point in our DFT code, 4 runs (162 atoms): 480 to 729 s each on 16 vCPUs (AMD EPYC)."]}